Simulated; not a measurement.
{"formula": "SrSe2O5", "space_group": "P-1", "property": "electronic permittivity and Born charges", "method": {"name": "HSE06 perturbation theory, with the ions held, on the structure from r²SCAN", "program": "dft", "known_error": "In our tests of HSE06 on 19 crystals without moments, the electronic permittivity was typically 2% from the measured one, and at worst 35% too low."}, "notes": ["Those differ slightly, which adds to the error of any difference between the runs, and can by itself fail a check.", "The indices and the reflectance, at normal incidence, hold well below the gap and above the vibrations, and the polarisability is by Clausius and Mossotti's relation. A single permittivity is a mean over directions, and the single index and the reflectance follow from the mean electronic permittivity. The principal indices are listed lowest first, and the birefringence is their spread.", "Tensors have x along a and y in the plane of a and b, and a Born tensor is that of the atom at its site's listed position, with a row for each direction of the field. An element's sites are numbered in the structure's order.", "The structure's stability wasn't tested in HSE06.", "The remaining notes are on the crystal's structure and ground state.", "The gap in r²SCAN is typically 20 to 30% too narrow, by our tests."], "caution": "Some of these results are doubtful; see the notes after them.", "structure": {"cell": {"a": 6.932, "b": 6.993, "c": 10.909, "alpha": 85.22, "beta": 81.45, "gamma": 79.67}, "sites": [["Sr", "2i", 0.1838, 0.1081, 0.2567], ["Sr", "2i", 0.3058, 0.142, 0.6079], ["Se", "2i", 0.0826, 0.6645, 0.1211], ["Se", "2i", 0.1987, 0.6607, 0.4589], ["Se", "2i", 0.3743, 0.2306, 0.9331], ["Se", "2i", 0.3822, 0.6654, 0.714], ["O", "2i", 0.0321, 0.2754, 0.4726], ["O", "2i", 0.038, 0.7887, 0.2513], ["O", "2i", 0.1629, 0.402, 0.877], ["O", "2i", 0.1852, 0.8385, 0.7339], ["O", "2i", 0.1973, 0.4472, 0.1645], ["O", "2i", 0.2598, 0.0683, 0.0199], ["O", "2i", 0.2928, 0.8673, 0.4459], ["O", "2i", 0.3163, 0.528, 0.5956], ["O", "2i", 0.4495, 0.212, 0.3691], ["O", "2i", 0.4696, 0.1297, 0.7991]], "relaxed_in": "r²SCAN", "starting_structure": "a calculated one from the Materials Project"}, "values": {"electronic_permittivity": 3.04, "refractive_index": 1.74, "principal_refractive_indices": [1.705, 1.721, 1.806], "birefringence": 0.101, "reflectance_below_the_gap": 0.074, "electronic_polarisability_Å3_per_formula_unit": 12.4, "electronic_permittivity_tensor": [[3.18, -0.1, 0.1], [-0.1, 2.95, -0.02], [0.1, -0.02, 3.0]], "born_charges_e": [{"site": "Sr1", "mean": 2.77, "tensor": [[2.77, -0.21, -0.07], [-0.11, 2.88, -0.23], [-0.17, 0.18, 2.66]]}, {"site": "Sr2", "mean": 2.57, "tensor": [[2.48, 0.02, -0.08], [0.1, 2.77, -0.07], [0, -0.02, 2.45]]}, {"site": "Se1", "mean": 2.65, "tensor": [[3.1, 0.14, 0.53], [-0.59, 2.63, 0.58], [0.48, 0.91, 2.23]]}, {"site": "Se2", "mean": 2.82, "tensor": [[3.43, -0.17, 0.51], [0.35, 2.16, -0.34], [0.63, -1.1, 2.88]]}, {"site": "Se3", "mean": 2.7, "tensor": [[2.38, -1.45, -0.18], [-0.71, 2.58, -0.08], [-0.27, -0.53, 3.13]]}, {"site": "Se4", "mean": 2.5, "tensor": [[2.95, 0.64, -0.33], [0.15, 2.38, 0.13], [-0.17, 0.8, 2.18]]}, {"site": "O1", "mean": -1.5, "tensor": [[-2.3, 0.52, 0.55], [-0.04, -1.04, -0.07], [0.02, -0.08, -1.15]]}, {"site": "O2", "mean": -1.73, "tensor": [[-1.21, -0.27, -0.61], [-0.01, -1.56, -0.94], [-0.15, -0.54, -2.41]]}, {"site": "O3", "mean": -1.85, "tensor": [[-3.3, 0.19, -0.23], [0.82, -1.18, 0.28], [-0.75, 0.09, -1.06]]}, {"site": "O4", "mean": -1.36, "tensor": [[-1.59, 0.49, 0.07], [0.49, -1.63, 0.17], [0.59, -0.48, -0.86]]}, {"site": "O5", "mean": -1.55, "tensor": [[-1.21, 0.8, -0.33], [0.48, -2.36, 0.44], [-0.02, -0.14, -1.07]]}, {"site": "O6", "mean": -1.45, "tensor": [[-1.0, 0.21, 0.04], [-0.21, -1.46, 0.4], [0.62, 0.88, -1.88]]}, {"site": "O7", "mean": -1.54, "tensor": [[-1.54, -0.71, -0.02], [-0.51, -1.93, 0.04], [0.22, 0.56, -1.13]]}, {"site": "O8", "mean": -1.86, "tensor": [[-1.62, -0.09, -1.3], [-0.13, -1.48, -0.12], [-1.05, -0.06, -2.47]]}, {"site": "O9", "mean": -1.6, "tensor": [[-2.12, -0.74, 0.84], [-0.26, -1.45, 0.31], [0.12, 0.11, -1.23]]}, {"site": "O10", "mean": -1.59, "tensor": [[-1.22, 0.6, 0.6], [0.16, -1.31, -0.49], [-0.11, -0.59, -2.25]]}]}, "ground_state": {"method": "r²SCAN", "program": "dft", "energy_above_hull_meV_per_atom": 0, "magnetic_order": "none"}, "notes_on_the_results": {"notes": ["The field's k-mesh was a little too coarse. So HSE06's response is corrected by two thirds of the change that r²SCAN shows from that mesh to a converged one, since HSE06's electronic permittivity changed by about that share in our tests. Uncorrected, the mean electronic permittivity is 3.04."]}, "run_times": {"this_property": ["HSE06 single point (32 atoms, 8 k-points): 35 s on 16 vCPUs (AMD EPYC).", "HSE06 DFPT permittivity and Born charges with their ground state (32 atoms, 8 k-points): 18 min on 32 vCPUs (AMD EPYC).", "r²SCAN DFPT permittivity and Born charges with their ground state (32 atoms, 8 k-points): 2.5 min on 16 vCPUs (AMD EPYC).", "r²SCAN DFPT permittivity and Born charges with their ground state (32 atoms, 24 k-points, further k-points of its own for the field's response): 41 s on 16 vCPUs (AMD EPYC).", "Together these used 10 vCPU-hours."]}}